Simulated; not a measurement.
{"formula": "La2Ni2Si", "space_group": "Immm", "property": "Bader charges", "method": {"name": "r²SCAN, with Bader's analysis of the density", "program": "our DFT code", "known_error": "In our tests on over 100 crystals, our DFT code's and VASP's mean charges of an element differed by 0.01 e in the median, and by about 0.3 e at most, in perchlorates, where our DFT code's match a calculation with all the electrons."}, "notes": ["A Bader charge is not an oxidation state: in a salt it's usually smaller, and in an alloy it also counts how the atoms share the space.", "Our own script averages the atoms' charges, and gives any maximum of the density on a bond between two like atoms of a non-metal or metalloid to those atoms.", "Electrons between the atoms, as in an electride, count as an atom's unless the density has a maximum there."], "values": {"mean_charges_e": {"La": 1.21, "Ni": -0.81, "Si": -0.79}, "mean_basin_volumes_Å3": {"La": 22.4, "Ni": 17.1, "Si": 20.9}}, "structure": {"cell": {"a": 4.122, "b": 5.342, "c": 9.081}, "sites": [["La", "4i", 0, 0, 0.312], ["Ni", "4g", 0, 0.2378, 0], ["Si", "2b", 0, 0.5, 0.5]], "relaxed_in": "r²SCAN", "starting_structure": "a calculated one from the Alexandria database"}, "ground_state": {"method": "r²SCAN", "program": "our DFT code", "energy_above_hull_meV_per_atom": 48, "magnetic_order": "none"}, "run_times": {"this_property": ["Our DFT code, r²SCAN single point with Bader charges (5 atoms, 864 k-points): 20 s on 4 vCPUs (AMD EPYC)."]}}